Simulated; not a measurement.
{"formula": "In3AlAs4", "space_group": "P-43m", "property": "point defect", "of": {"defect": "interstitial In"}, "method": {"name": "HSE06 supercell at one k-point, with the atoms relaxed from where r²SCAN+rVV10 left them after a search in PBEsol, and corrected for its size, with r²SCAN+rVV10's changes of energy in a larger supercell of 96 atoms", "program": "VASP 6.6.1, with our DFT code for the band gap and the permittivities, and pydefect 0.10.1 for the correction", "known_error": "This sort of defect wasn't checked systematically, but donors' levels deeper than 0.1 eV were 0.3 eV from measured ones on average, and anion vacancies' 0.5 eV; those tests had no larger supercell and no relaxation in the hybrid."}, "notes": ["Charges from +3 to −1 were calculated, in a supercell of 48 atoms whose images lie 10.3 Å apart. There, at one mean-value k-point, away from Γ, VASP relaxed 21 defect structures with PBEsol, and then, with r²SCAN+rVV10, the best at each charge that the defect held. A relaxation stops, often at its first step in the second functional, once it is predicted to gain under 4 meV more in the first or 8 meV in the second, and that gain is counted. One that runs out of steps may have up to 50 meV left. The size correction (after Kumagai and Oba) uses a static permittivity of 13.6.", "Each charge's spin was chosen in PBEsol, at a k-point that splits degenerate levels, so a higher one may be the true one. Only its likeliest places were calculated, so a lower one may have been missed. Only the nearest neighbours are listed, so longer bonds may be left out.", "A shallow level's depth isn't the hybrid's own, since the model takes its mass and permittivity from the study in r²SCAN."], "caution": "The crystal's structure or ground state is in some doubt; see the notes after the results.", "structure": {"cell": {"a": 5.972}, "sites": [["In", "3c", 0, 0.5, 0.5], ["Al", "1a", 0, 0, 0], ["As", "4e", 0.2391, 0.2391, 0.2391]], "relaxed_in": "r²SCAN+rVV10", "starting_structure": "an ordered model of a disordered alloy, made by putting other elements into a structure from the Materials Project or the Crystallography Open Database and relaxing it with the learned potential PET-OMat"}, "values": {"host_band_gap_eV": 1.03, "further_charges_may_be_stable": true}, "ground_state": {"method": "r²SCAN+rVV10", "program": "our DFT code", "energy_above_hull_meV_per_atom": 8, "magnetic_order": "none"}, "notes_on_the_results": {"notes": ["VASP then relaxed the perfect cell and six of the defect's structures in HSE06, on the same lattice but without dispersion forces. The perfect cell's atoms hardly moved. The valence-band top is the perfect cell's highest level, moved by r²SCAN's step from its k-point to the true top, and the gap of 1.0 eV is HSE06's by our DFT code.", "With r²SCAN+rVV10, VASP also relaxed the states that are stable or nearly so in a larger supercell, of 96 atoms whose images lie 14.6 Å apart, and corrected them likewise. That changed their energies by −0.09 eV at +3, −0.07 eV at +2 and −0.02 eV at +1. HSE06 wasn't run in that cell, and its energies at those charges are given the same changes.", "As the Fermi level rises through the gap, the defect's charge goes from +3 to +1, then 0. (+3/+1) lies 0.54 eV above the valence-band top and 0.49 eV below the conduction-band bottom. It takes more than one electron at once, but there the charge +2 lies 0.03 eV higher, so near that a negative U isn't shown. (+1/0) is shallow: no deeper state of its electron was found, and a hydrogen-like model with a calculated band mass of 0.076 free-electron masses binds it by under 0.01 eV. No negative state was found to be stable in the gap.", "Counting from the valence-band top, the study from r²SCAN+rVV10's energies, in the same gap, has (+3/+1) at 0.43 eV; (+1/0) shallow, under 0.01 eV from the conduction-band bottom by a hydrogen-like model.", "At a charge of +3, it has 4 As at 2.63 Å, 2 Al at 3.13 Å and 4 In at 3.17 Å. At a charge of +1, it has 4 As at 2.84 Å and 6 In at 3.08 to 3.13 Å.", "The defect's own relaxation in HSE06 gained 0.00 eV at +3, 0.01 eV at +2, 0.01 eV at +1, 0.01 eV at 0 and 0.01 eV at −1.", "The following capture's numbers are only for information, and aren't settled, since one of its two states isn't counted as stable. At a charge of +2 the defect can capture an electron from the conduction-band bottom, which frees 0.53 eV. The atoms then move, by 2.6 amu^½ Å in mass-weighted distance, and give 0.19 eV to phonons, so the emission peaks at 0.34 eV. By the forces that set off that motion, the phonons' mean energy is 26 meV, and so the Huang–Rhys factor is 7.3. That makes the band 0.17 eV wide at half its height in the cold, and 0.24 eV at 300 K. The two states' parabolas cross 0.15 eV up, which is the classical barrier to capture without light. Any error in HSE06's gap passes into these energies. This capture is at the level (+2/+1), 0.51 eV above the valence-band top and 0.53 eV below the conduction-band bottom. That isn't among the levels above, since the state at a charge of +2 misses being stable by 0.03 eV where it comes nearest. In that state, with one unpaired electron and 39% of the atoms' spin on one In, it has 4 As at 2.76 Å and 6 In at 3.15 Å.", "The remaining notes are on the crystal's structure and ground state.", "At its size, the gap in r²SCAN+rVV10 is typically 20 to 40% too narrow, by our tests, and can be under half the real one."]}, "run_times": {"this_property": ["Our DFT code, r²SCAN single point, 2 runs (8 atoms): 5 s (54 k-points) and 7 s (256 k-points) on 4 vCPUs (AMD EPYC).", "Our DFT code, r²SCAN single point with band energies, 3 runs (8 atoms): from 3 s (5×5×5 k-mesh, bands at 4 k-points) to 12 s (108 k-points, bands at 51 k-points) on 4 vCPUs (AMD EPYC), summing to 20 s.", "Our DFT code, HSE06 single point (8 atoms, 5×5×5 k-mesh): 27 s on 16 vCPUs (AMD EPYC).", "Our DFT code, r²SCAN DFPT Γ-point phonons, permittivity and Born charges with their ground state (8 atoms, 256 k-points, 256-point k-mesh for the density and further k-points of its own for the field's response): 51 s on 16 vCPUs (AMD EPYC).", "pydefect, finite-size charge corrections, 31 runs: 2 to 3 s each on 4 vCPUs (AMD EPYC), summing to 64 s.", "Its runs, timed or not, include those on the perfect crystal, and the semilocal search for the defect's structures."]}}